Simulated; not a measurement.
{"formula": "Ga7AlAs8", "space_group": "F-43m", "property": "core-level binding energy in X-ray photoemission", "of": {"line": "Ga 2p3/2"}, "method": {"name": "HSE06 without the valence electrons' spin–orbit coupling, with a core electron taken out of one atom in a supercell of 64 atoms, and the valence electrons relaxed (ΔSCF)", "program": "dft", "known_error": "In our tests without moments, this calculation in HSE06 put 15 measured lines of elements past Ti too low by 0.4 to 2.8 eV, so only differences between one element's crystals should be set against measurements."}, "notes": ["The hole leaves the supercell charged. The DFT code adds 0.16 eV for its periodic images, with the electrons' permittivity of 11.1 that it gives in r²SCAN.", "Counted from the valence band's top, an energy tells as much of that top as of the atom's charge, and a spectrum that is counted from the Fermi level would lie higher.", "The sites of Ga are numbered as the structure lists them, and a value without a site is the mean over its atoms.", "The energies are the calculation's own, with no measured line to set their scale. In the supercell, the DFT code's search for a lower state of the electrons was off. Satellites, vibrations and surfaces are left out."], "values": {"binding_energy_from_the_valence_band_top_eV": 1113.66, "binding_energy_from_the_valence_band_top_by_site_eV": {"Ga1": 1113.64, "Ga2": 1113.67}, "counted_from": "the valence band's top"}, "structure": {"cell": {"a": 11.337}, "sites": [["Ga", "4a", 0, 0, 0], ["Ga", "24g", 0.0002, 0.25, 0.25], ["Al", "4b", 0.5, 0.5, 0.5], ["As", "16e", 0.3751, 0.3751, 0.3751], ["As", "16e", 0.875, 0.875, 0.875]], "relaxed_in": "r²SCAN", "starting_structure": "an ordered model of a disordered alloy, made by putting other elements into a structure from the Materials Project or the Crystallography Open Database and relaxing it with the learned potential PET-OMat"}, "ground_state": {"method": "r²SCAN", "program": "dft", "energy_above_hull_meV_per_atom": 1, "magnetic_order": "none"}, "notes_on_the_results": {"notes": ["The same calculation in plain r²SCAN gives a mean of 1119.28 eV. Part of that difference is the core's own, and alike in all of the element's crystals.", "The remaining notes are on the crystal's structure and ground state.", "At its size, the gap in r²SCAN is typically 20 to 40% too narrow, by our tests, and can be under half the real one."]}, "run_times": {"this_property": ["HSE06 single point (16 atoms, 32 k-points): 45 s on 16 vCPUs (AMD EPYC).", "r²SCAN DFPT permittivity and Born charges with their ground state (16 atoms, 5×5×5 k-mesh, further k-points of its own for the field's response): 51 s on 16 vCPUs (AMD EPYC).", "pydefect, image-charge correction: 2 s on 4 vCPUs (AMD EPYC).", "HSE06 ΔSCF core-level binding energy from a ground state and a spin-polarised core-hole run, 2 runs (64 atoms, 2×2×2 k-mesh): 33 min to 1.8 h each on 32 vCPUs (Intel Xeon).", "r²SCAN single point (16 atoms, 32 k-points): 11 s on 4 vCPUs (AMD EPYC).", "r²SCAN ΔSCF core-level binding energy from a ground state and a spin-polarised core-hole run, 2 runs (64 atoms, 2×2×2 k-mesh): 1.9 to 2.5 min each on 16 vCPUs (AMD EPYC).", "Together these used 78 vCPU-hours."]}}